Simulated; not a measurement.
{"formula": "C10H10Cl2N2", "space_group": "P-1", "property": "refractive index and optical absorption", "method": {"name": "r²SCAN+rVV10 by independent particles, moved to HSE06's gap, without excitons, local fields, phonons or spin–orbit coupling", "program": "dft", "known_error": "In our tests on three crystals of molecules or rare-gas atoms the refractive index was 6 to 9% too high, partly because their relaxed cells are denser than the measured ones."}, "notes": ["Local fields, which are strong in a molecule or a molecular ion, would lower the index most along its bonds, and can halve the birefringence.", "The onsets rest on HSE06's gap, which is too narrow in such crystals, and leave out excitons, which lower a real edge and so take back much of that error, or reverse it. In our two tests, that gap lay 0.3 and 0.4 eV above the measured edge of absorption.", "Coordinates of k are in the reciprocal axes of the conventional cell.", "The remaining notes are on the crystal's structure and ground state.", "In a crystal of molecules, the gap in r²SCAN+rVV10 was typically 35 to 45% narrower than by G₀W₀ in our tests."], "values": {"refractive_index_at_long_wavelengths": 1.76, "electronic_permittivity": 3.11, "refractive_index_at_589_nm": 1.81, "refractive_index_at_589_nm_by_polarisation": {"at 35° from c": 1.54, "at 27° from a": 1.85, "along b": 2.02}, "birefringence_at_long_wavelengths": 0.421, "birefringence_at_589_nm": 0.482, "abbe_number": 22, "onset_of_direct_absorption_at_1_per_μm_eV": 4.58, "onset_above_band_gap_eV": 0.05, "onset_of_direct_absorption_at_10_per_μm_eV": 4.61, "direct_absorption_at_589_nm_per_μm": 0, "efficiency_of_an_ideal_solar_cell_0.5_μm_thick_by_direct_absorption_percent": 0.0}, "structure": {"cell": {"a": 6.06, "b": 9.324, "c": 9.714, "alpha": 107.94, "beta": 91.24, "gamma": 102.45}, "sites": [["C", "2i", -0.0036, 0.5005, 0.2084], ["C", "2i", 0.0115, 0.246, 0.7857], ["C", "2i", 0.1156, 0.3799, 0.7565], ["C", "2i", 0.116, 0.287, 0.1691], ["C", "2i", 0.1935, 0.7649, 0.1482], ["C", "2i", 0.2059, 0.5119, 0.1468], ["C", "2i", 0.2513, 0.6814, 0.5654], ["C", "2i", 0.2628, 0.7189, 0.7297], ["C", "2i", 0.3048, 0.645, 0.1136], ["C", "2i", 0.4641, 0.7702, 0.521], ["H", "2i", 0.1124, 0.1695, 0.1659], ["H", "2i", 0.1013, 0.7123, 0.5285], ["H", "2i", 0.2288, 0.5563, 0.5129], ["H", "2i", 0.2765, 0.3885, 0.7097], ["H", "2i", 0.288, 0.8436, 0.7821], ["H", "2i", 0.4052, 0.6841, 0.7709], ["H", "2i", 0.3837, 0.261, 0.446], ["H", "2i", 0.4597, 0.6546, 0.0595], ["H", "2i", 0.454, 0.7468, 0.4037], ["H", "2i", 0.4875, 0.8953, 0.5722], ["N", "2i", 0.0574, 0.6458, 0.7796], ["N", "2i", 0.2774, 0.3763, 0.1244], ["Cl", "2i", 0.1408, 0.0915, 0.7404], ["Cl", "2i", 0.3105, 0.9302, 0.1044]], "relaxed_in": "r²SCAN+rVV10", "starting_structure": "a measured one from the Crystallography Open Database"}, "ground_state": {"method": "r²SCAN+rVV10", "program": "dft", "energy_above_hull_meV_per_atom": 287, "magnetic_order": "none"}, "notes_on_the_results": {"notes": ["Every transition is moved up by 0.77 eV, which makes the least direct gap 4.58 eV, as in HSE06. The band gap in HSE06 is 4.53 eV, and without phonons nothing is absorbed between the two.", "The transition across r²SCAN+rVV10's least direct gap, at a point near k = (0.48, −0.52, 0.11), is weak: its Kane energy 2|p|²/m is 0.35 eV, as a mean over polarisations. The first transition at that point whose mean Kane energy is 1 eV or more lies 0.15 eV higher. But absorption is strong just above that gap, so the transition across the least direct gap doesn't describe the edge.", "Some polarisation reaches 1 per μm at 4.58 eV, and at 4.72 eV all of them do, a spread of 0.14 eV. The first polarisation lies at 24° from b and the last at 47° from c, 89° apart.", "Up to 12 eV, the mean ε₂, smoothed by 0.1 eV, has peaks of 6.2 at 4.8 eV, 4.9 at 5.8 eV and 1.6 at 8.3 eV.", "The remaining notes are on the crystal's structure and ground state.", "Its volume ends 7% smaller than in the measured structure from which it began. The calculation leaves out thermal and zero-point expansion.", "Another structure of this formula, a measured one (COD 7114911) in space group C2/c, made of separate Cl and C₁₀H₁₀N₂ groups, lies 65 meV per atom below the crystal."]}, "run_times": {"this_property": ["HSE06 single point with band energies (48 atoms, 12 k-points, bands at 8 k-points): 28 s on 16 vCPUs (AMD EPYC).", "r²SCAN+rVV10 single point with independent-particle optics (48 atoms, 45 k-points, 194 bands, k·p interpolation between the k-points): 43 s on 16 vCPUs (AMD EPYC).", "r²SCAN+rVV10 single point with independent-particle optics (48 atoms, 45 k-points, 1 k-point for the optics, 74 empty bands): 33 s on 16 vCPUs (AMD EPYC).", "Together these used 28 vCPU-minutes."]}}